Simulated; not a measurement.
{"subject": "Segregation of W to the coincidence interface of Rh(111) with β-Si3N4(0001)", "series": ["Guests at the coincidence interface of Rh(111) with β-Si3N4(0001), in which the guest changes", "W at the interfaces of Rh (fcc), in which the other material or the faces that meet changes"], "method": "Plane-wave PAW r²SCAN, at a cutoff of 510 eV, with no spin–orbit coupling, zero-point energy or entropy. The periodic cell has 293 sites and one guest for every 1.56 nm² of the interface, 13.4 Å from its images. Its size is fixed, and its second interface, whose atoms are held, is 10.7 Å away across the Rh. The learned potential PET-MAD proposed forms at the interface from 33 starts. r²SCAN relaxed 8 of those forms, mostly the likeliest to be lowest. The perfect crystal, in a cell of 108 sites, was searched likewise. The starts had the guest both on sites and in holes, and an atom that it replaces goes to the perfect crystal. A guest beside a vacancy wasn't tried, and a large one may lie lower there. Nor was it tried on the sites of the Si3N4 or inside that, where it may lie lower. Relaxations ran to 0.015 eV/Å, looser than the program's default, on 2 k-points with a Gaussian smearing of 0.25 eV. Each energy is a single point on 19 k-points, at a smearing of 0.15 eV, with a search for lower electronic states, extrapolated to no smearing. In those the program solves a few k-points and interpolates to the rest, which isn't its default, and the search's trials take a coarser mesh. The other cells' meshes are about as dense. The other methods are such single points on r²SCAN's lowest structures, scaled to their own volume of Rh: PBEsol (480 eV, lengths × 0.9943) and RPBE (480 eV, lengths × 1.0142). Neighbours are an element's atoms up to 1.25 times as far as its nearest. A segregation energy is a form's energy less that of the guest's lowest form in the perfect crystal, so a negative one means that the interface binds it. Whether the guest would dissolve or precipitate isn't tested.", "known_errors": "In our tests on 6 cases at interfaces, twice the area moved the lowest segregation energy by 0.04 eV on average (8% of the mean size, and at most 0.11 eV), and the change in the work of separation by 0.07 eV on average (8% of the mean size, and at most 0.18 eV). Harder searches on other potentials found a form over 0.05 eV lower, in the bulk or at the interface, in none of 20 random cases, and on the faces in 4 of 20. None of those tests had a compound wire or SiO2. ", "lab_check": "Too few measurements could be compared to pass or fail our segregation energies at interfaces. Against the only one, a loosely measured enthalpy at Al's interface with Al₂O₃, r²SCAN bound the guest too weakly, by 57% of the measured size.", "clean_interface": {"method": "r²SCAN", "surface_cells_of_wire_and_partner": [25, 3], "angle_between_their_shortest_lattice_vectors_deg": 30.0, "wire_strain_percent": 0, "partner_principal_strains_percent": [2.0, 2.0], "wire_thickness_A": 10.7, "partner_thickness_A": 12.0, "wire_atoms_in_a_full_layer": 25, "wire_atoms_added_at_the_interface": 0, "wires_outer_layers": [{"atoms": 25, "spacing_from_the_partners_first_layer_A": 1.95}], "pairs_across_the_interface": {"Rh-N": {"shortest_A": 2.08, "within_2.56_A": {"pairs_per_nm2": 11.5, "mean_A": 2.2}}, "Rh-Si": {"shortest_A": 2.26, "within_3.04_A": {"pairs_per_nm2": 19.2, "mean_A": 2.67}}}, "work_of_separation_J_m2": 2.5, "work_of_parting_one_layer_within_the_wire_J_m2": 3.88, "found_by": "learned potentials' searches over translations and the number of the wire's atoms, with the lowest forms relaxed in r²SCAN. The orientation and termination were chosen, and the interface was kept sharp."}, "in_the_perfect_crystal": [{"form": "in place of Rh", "r²SCAN": {"site_without_the_guest": {"neighbours": "12 Rh at a mean 2.69 Å", "Voronoi_volume_A3": 13.7}, "guest_to_neighbours_A": {"Rh": [2.67, 2.67, 2.67, 2.67, 2.67, 2.67, 2.67, 2.67, 2.67, 2.67, 2.67, 2.67]}, "guest_Voronoi_volume_A3": 13.5, "largest_move_of_the_host_A": 0.03, "guest_Bader_charge_e": 1.19, "guest_Hirshfeld_moment_muB": 0.0}, "PBEsol": {"guest_Hirshfeld_moment_muB": 0.0}, "RPBE": {"guest_Hirshfeld_moment_muB": 0.0}}], "at_the_interface": [{"form": "in place of Rh, 3.2 Å from the plane", "such_places_per_nm2": 0.64, "r²SCAN": {"site_without_the_guest": {"neighbours": "12 Rh at a mean 2.69 Å", "Voronoi_volume_A3": 13.8}, "guest_to_neighbours_A": {"Rh": [2.64, 2.65, 2.65, 2.67, 2.67, 2.67, 2.67, 2.68, 2.68, 2.69, 2.69, 2.7]}, "guest_Voronoi_volume_A3": 13.5, "largest_move_of_the_host_A": 0.03, "guest_Bader_charge_e": 1.22, "guest_Hirshfeld_moment_muB": 0.0, "segregation_energy_eV": -0.24}, "RPBE": {"guest_Hirshfeld_moment_muB": 0.0}}, {"form": "in place of Rh, 0.9 Å from the plane", "such_places_per_nm2": 1.92, "r²SCAN": {"site_without_the_guest": {"neighbours": "1 N at a mean 2.08 Å and 9 Rh at a mean 2.71 Å", "Voronoi_volume_A3": 14.3}, "guest_to_neighbours_A": {"N": [2.0], "Rh": [2.59, 2.62, 2.62, 2.66, 2.7, 2.71, 2.8, 2.83, 2.84]}, "guest_Voronoi_volume_A3": 13.7, "largest_move_of_the_host_A": 0.25, "guest_Bader_charge_e": 1.39, "guest_Hirshfeld_moment_muB": 0.0, "segregation_energy_eV": -0.2}}, {"form": "in place of Rh, 3.2 Å from the plane", "such_places_per_nm2": 1.92, "r²SCAN": {"site_without_the_guest": {"neighbours": "12 Rh at a mean 2.69 Å", "Voronoi_volume_A3": 13.8}, "guest_to_neighbours_A": {"Rh": [2.59, 2.64, 2.66, 2.66, 2.66, 2.67, 2.67, 2.67, 2.69, 2.7, 2.71, 2.75]}, "guest_Voronoi_volume_A3": 13.5, "largest_move_of_the_host_A": 0.1, "guest_Bader_charge_e": 1.21, "guest_Hirshfeld_moment_muB": 0.0, "segregation_energy_eV": -0.19}}, {"form": "in place of Rh, 3.2 Å from the plane", "such_places_per_nm2": 1.92, "r²SCAN": {"site_without_the_guest": {"neighbours": "12 Rh at a mean 2.69 Å", "Voronoi_volume_A3": 13.7}, "guest_to_neighbours_A": {"Rh": [2.59, 2.61, 2.64, 2.66, 2.66, 2.67, 2.67, 2.71, 2.71, 2.71, 2.72, 2.74]}, "guest_Voronoi_volume_A3": 13.5, "largest_move_of_the_host_A": 0.05, "guest_Bader_charge_e": 1.19, "guest_Hirshfeld_moment_muB": 0.0, "segregation_energy_eV": -0.18}}, {"form": "in place of Rh, 3.2 Å from the plane", "such_places_per_nm2": 1.92, "r²SCAN": {"site_without_the_guest": {"neighbours": "12 Rh at a mean 2.70 Å", "Voronoi_volume_A3": 14.0}, "guest_to_neighbours_A": {"Rh": [2.63, 2.64, 2.65, 2.67, 2.67, 2.67, 2.69, 2.69, 2.7, 2.73, 2.74, 2.74]}, "guest_Voronoi_volume_A3": 13.7, "largest_move_of_the_host_A": 0.05, "guest_Bader_charge_e": 1.2, "guest_Hirshfeld_moment_muB": 0.0, "segregation_energy_eV": -0.14}}, {"form": "in place of Rh, 0.8 Å from the plane", "such_places_per_nm2": 1.92, "r²SCAN": {"site_without_the_guest": {"neighbours": "1 N at a mean 2.11 Å and 9 Rh at a mean 2.72 Å", "Voronoi_volume_A3": 14.3}, "guest_to_neighbours_A": {"N": [2.06], "Rh": [2.6, 2.65, 2.65, 2.65, 2.66, 2.66, 2.67, 2.73, 2.76]}, "guest_Voronoi_volume_A3": 13.3, "largest_move_of_the_host_A": 0.23, "guest_Bader_charge_e": 1.39, "guest_Hirshfeld_moment_muB": 0.0, "segregation_energy_eV": -0.09}}, {"form": "in place of Rh, 1.0 Å from the plane (the tightest site)", "such_places_per_nm2": 1.92, "r²SCAN": {"site_without_the_guest": {"neighbours": "1 N at a mean 2.08 Å, 1 Si at a mean 2.40 Å and 9 Rh at a mean 2.69 Å", "Voronoi_volume_A3": 12.8}, "guest_to_neighbours_A": {"N": [2.0], "Rh": [2.53, 2.58, 2.58, 2.63, 2.65, 2.72, 2.73, 2.73, 2.89], "Si": [2.58]}, "guest_Voronoi_volume_A3": 12.5, "largest_move_of_the_host_A": 0.15, "guest_Bader_charge_e": 1.36, "guest_Hirshfeld_moment_muB": 0.0, "segregation_energy_eV": -0.07}}, {"form": "in place of Rh, 1.0 Å from the plane (the roomiest site)", "such_places_per_nm2": 1.92, "r²SCAN": {"site_without_the_guest": {"neighbours": "9 Rh at a mean 2.67 Å, 2 Si at a mean 3.23 Å and 5 N at a mean 3.43 Å", "Voronoi_volume_A3": 15.2}, "guest_to_neighbours_A": {"Rh": [2.54, 2.54, 2.54, 2.62, 2.63, 2.65, 2.66, 2.7, 2.72], "N": [3.1, 3.12, 3.75, 3.81], "Si": [3.12, 3.68]}, "guest_Voronoi_volume_A3": 14.8, "largest_move_of_the_host_A": 0.07, "guest_Bader_charge_e": 1.15, "guest_Hirshfeld_moment_muB": 0.0, "segregation_energy_eV": 0.61}}], "lowest_form": {"segregation_energy_eV": {"r²SCAN": -0.24, "RPBE": -0.23}, "agreement": "The methods agree on the sign. In r²SCAN and RPBE the interface binds the guest. They span 0.01 eV, or 4% of the largest."}, "cohesion": {"method": "The cell is parted between its two materials by 13 Å of vacuum, with a dipole correction, and relaxed. The change in the work of separation is the guest's energy on the faces less that in its lowest form at the interface (Rice and Wang's measure), so a positive one strengthens it and a negative one embrittles it. This is ideal brittle parting, with no plasticity, and it matters only as far as the guest gathers there. r²SCAN relaxed 4 of the potential's forms on the faces. The two materials stay joined at the cell's second interface.", "lab_check": "This sort missed its lab check, of the sign of a guest's effect on adhesion. With the guest in the lowest form that counted on either face, r²SCAN (in some cases r²SCAN+rVV10) had the right sign in 12 of 13 cases where it lowers a measured adhesion, and in 6 of 11 where it raises one (3 of 11 before we found values on oxides' faces unsound, and stopped counting them). With the guest kept on the wire's face those were 9 of 13 and 9 of 11. Most of the measurements are loose, and a bare face can be far more reactive than a real one.", "doubts": ["Some of these results are doubtful; see the notes after them."], "with_the_guest_on_the_face_of_the_wire": {"form": "in place of Rh, 2.1 Å beneath the outermost plane of the face of Rh", "r²SCAN": {"site_without_the_guest": {"neighbours": "12 Rh at a mean 2.68 Å", "Voronoi_volume_A3": 13.5}, "guest_to_neighbours_A": {"Rh": [2.61, 2.61, 2.61, 2.66, 2.66, 2.66, 2.66, 2.66, 2.67, 2.71, 2.71, 2.71]}, "guest_Voronoi_volume_A3": 13.3, "largest_move_of_the_host_A": 0.03, "guest_Bader_charge_e": 1.25, "guest_Hirshfeld_moment_muB": 0.01, "change_in_work_function_eV": -0.03, "segregation_energy_eV": -0.42}, "PBEsol": {"guest_Hirshfeld_moment_muB": 0.0}, "RPBE": {"guest_Hirshfeld_moment_muB": 0.0}, "change_in_work_of_separation_eV_per_guest": {"r²SCAN": -0.18, "RPBE": -0.14}, "at_this_coverage": {"r²SCAN": {"J_m2": -0.02, "percent_of_the_clean_work": -0.7}}, "agreement": "The methods agree on the sign. In r²SCAN and RPBE it lowers the work of separation of the interface. They span 0.04 eV, or 22% of the largest."}, "with_the_guest_on_the_face_of_the_other_material": {"form": "added, 0.3 Å beyond the outermost plane of the face of Si3N4", "r²SCAN": {"guest_to_neighbours_A": {"N": [1.95, 2.17, 2.41], "Si": [2.46, 2.51]}, "largest_move_of_the_host_A": 0.56, "guest_Bader_charge_e": 1.36, "guest_Hirshfeld_moment_muB": 1.93, "change_in_work_function_eV": -0.1, "segregation_energy_eV": 2.81}, "PBEsol": {"guest_Hirshfeld_moment_muB": 1.78}, "RPBE": {"guest_Hirshfeld_moment_muB": 1.9}, "change_in_work_of_separation_eV_per_guest": {"r²SCAN": 3.06, "RPBE": 3.23}, "at_this_coverage": {"r²SCAN": {"J_m2": 0.31, "percent_of_the_clean_work": 12.5}}, "agreement": "The methods agree on the sign. In r²SCAN and RPBE it raises the work of this parting, which isn't the easiest. They span 0.17 eV, or 5% of the largest."}, "notes_on_the_results": {"doubts": ["In r²SCAN, on the faces, the cell without the guest is magnetic, which may be an artefact.", "So its faces are metastable, and the value of a guest that disturbs them is unsure by up to about 0.7 eV.", "The bare Si3N4 is rough and soft. "]}}, "structure": {"about": "The lowest form at the interface, relaxed in r²SCAN, in Å, from the guest outwards. The interface is normal to z.", "cell": [[13.437, 0.0, 0.0], [-6.718, 11.637, 0.0], [0.0, 0.0, 22.73]], "atoms": "W 0.00 0.00 0.00; Rh -1.36 -0.73 2.15; Rh 0.05 1.54 2.15; Rh 1.31 -0.81 2.15; Rh 1.37 2.29 -0.01; Rh -2.67 0.04 -0.01; Rh 1.30 -2.33 -0.01; Rh 1.34 0.75 -2.19; Rh -0.02 -1.54 -2.19; Rh -1.32 0.78 -2.19; Rh 2.69 -0.05 0.02; Rh -1.30 2.36 0.02; Rh -1.40 -2.31 0.03; Rh 2.69 1.41 2.20; Rh -2.56 1.63 2.20; Rh -0.13 -3.04 2.20; Rh 2.70 -1.56 -2.18; Rh 0.01 3.12 -2.18; Rh -2.70 -1.55 -2.18; Rh 2.68 3.07 -2.18; Rh 1.32 -3.86 -2.18; Rh -4.00 0.79 -2.18; Rh 1.35 -0.78 -4.36; Rh -2.68 3.08 -2.19; Rh -1.35 -0.78 -4.37; Rh 4.01 0.78 -2.19; Rh 0.00 1.56 -4.37; Rh -1.33 -3.87 -2.19; Rh -4.09 -0.62 2.13; Rh 1.51 3.85 2.13; Rh 2.58 -3.23 2.13; Rh -4.03 2.34 0.10; Rh 4.02 -2.37 0.01; Rh 4.05 2.32 0.10; Rh 0.04 4.67 0.01; Rh -0.01 -4.67 0.10; Rh -4.06 -2.30 0.01; Rh 4.03 -0.86 2.28; Rh -2.76 -3.06 2.28; Rh -1.27 3.92 2.30; N -0.08 -2.57 4.23; N 2.27 1.21 4.23; N -2.19 1.36 4.23; Rh -2.69 4.64 -0.03; Rh 5.37 0.01 -0.04; Rh -2.68 -4.66 -0.04; Rh 2.69 -4.71 -0.07; Rh 2.74 4.69 -0.07; Rh -5.43 0.02 -0.07; N 0.00 0.00 5.45; Rh 0.01 -3.09 -4.49; Rh -2.69 1.54 -4.49; Rh 2.67 1.56 -4.49; Si 0.36 3.71 4.17; Si 3.04 -2.17 4.17; Si -3.40 -1.55 4.17; Si -0.66 -1.63 5.51; Si 1.74 0.24 5.51; Si -1.08 1.39 5.51; Si 3.28 2.58 4.20; Si -3.88 1.55 4.20; Si 0.59 -4.14 4.20; Rh 1.34 3.86 -4.36; Rh -4.01 -0.77 -4.36; Rh 2.67 -3.09 -4.37; Rh 4.04 -0.77 -4.36; Rh -2.69 -3.11 -4.36; Rh -1.35 3.88 -4.36; Rh -1.35 5.42 -2.20; Rh 5.37 -1.54 -2.20; Rh 1.34 5.43 -2.20; Rh -4.02 -3.88 -2.20; Rh 4.03 -3.87 -2.21; Rh -5.37 -1.56 -2.20; Rh -3.97 3.95 2.34; Rh 5.41 1.46 2.34; Rh -1.43 -5.42 2.33; Rh -5.40 1.70 2.34; Rh 4.18 3.82 2.34; Rh 1.22 -5.54 2.35; N 2.12 3.95 4.22; N -4.49 -0.14 4.22; N 2.36 -3.82 4.22; N -0.08 2.83 5.58; N 2.50 -1.35 5.58; N -2.41 -1.49 5.58; Rh 0.00 0.00 -6.49; Rh -5.36 3.08 -2.15; Rh 5.35 -3.14 2.30; N -0.33 5.29 4.12; N 4.75 -2.38 4.13; N -4.43 -2.93 4.13; Rh 6.68 -0.83 2.02; Rh 4.01 3.84 -4.34; Rh 1.32 -5.39 -4.34; Rh -5.33 1.55 -4.34; Rh -5.37 4.64 -0.01; Rh 5.36 1.53 -4.40; Rh -4.01 3.88 -4.40; Rh 4.10 -5.44 2.02; Rh -4.04 5.41 -2.22; Rh -1.36 -5.41 -4.41; Rh -1.34 -2.42 -6.55; Rh 2.77 0.05 -6.55; Rh -1.43 2.38 -6.55; Rh -6.73 2.33 -0.01; Rh 5.41 -4.63 -0.04; Rh 6.72 -2.37 -0.03; Rh -6.73 0.79 -2.23; Rh 1.36 -2.30 -6.77; Rh 1.31 2.33 -6.77; Rh -2.67 -0.02 -6.77; N 2.24 1.04 7.00; N -0.22 -2.46 7.00; N -2.02 1.42 7.00; N 4.30 2.51 5.60; N -4.33 2.47 5.60; N 0.02 -4.98 5.60; Si 2.90 5.56 4.15; Si 3.36 -5.30 4.15; Si -6.27 -0.27 4.15; Rh 5.37 -3.06 -4.42; N -4.47 4.99 4.11; Si 0.48 3.68 7.01; Si 2.95 -2.26 7.01; Si -3.43 -1.43 7.01; Rh -6.72 3.88 2.13; Rh 4.01 -5.43 -4.38; Rh 6.72 -0.76 -4.38; Rh 6.72 -3.88 -2.29; Rh 0.02 -4.65 -6.63; Rh 4.01 2.34 -6.63; Rh -4.04 2.31 -6.63; Si 3.28 2.45 7.02; Si -3.76 1.61 7.02; Si 0.48 -4.07 7.02; N -6.88 1.36 4.11; Rh 4.06 -2.28 -6.68; Rh -4.01 -2.37 -6.68; Rh -0.05 4.66 -6.68; N 2.23 3.87 6.99; N 2.23 -3.87 6.99; N -4.47 0.00 6.99; Si 5.71 -2.46 5.55; Rh 2.63 -4.61 -6.51; Rh 2.68 4.59 -6.51; Rh -5.31 0.03 -6.51; N 0.00 0.00 8.42; Si -4.99 4.09 5.51; Si -0.71 -1.61 8.43; Si 1.75 0.19 8.43; Si -1.04 1.42 8.43; N 0.00 0.00 -8.61; Rh 5.49 0.00 -6.80; Rh -2.75 -4.75 -6.80; Rh -2.74 4.76 -6.80; Si -0.67 -1.64 -8.57; Si 1.75 0.25 -8.57; Si -1.09 1.40 -8.57; N -0.23 5.29 7.00; N 4.70 -2.45 7.00; N -4.47 -2.85 7.00; N 6.72 -1.06 5.62; N 4.27 -5.30 5.62; Rh -6.72 3.88 -4.29; Rh -6.71 5.45 -2.16; Rh 8.04 -3.07 2.29; N 2.36 -1.42 -8.48; N -2.41 -1.33 -8.48; N 0.05 2.75 -8.48; N 2.48 -1.41 8.46; N -2.46 -1.44 8.46; N -0.02 2.85 8.46; Rh -8.09 3.10 -2.15; Rh 6.75 -5.43 2.28; Rh 8.02 -4.63 -0.04; Rh -8.06 4.66 -0.01; Si 2.95 5.47 7.03; Si 3.27 -5.29 7.03; Si -6.22 -0.18 7.03; N -6.72 3.88 5.42; Si -7.40 2.28 5.51; N 6.72 -3.88 5.51; Rh 5.23 -4.60 -6.52; Rh -6.69 2.32 -6.45; Rh -5.38 4.69 -6.45; N -4.47 4.91 6.98; Rh 6.69 -5.45 -4.42; Rh 6.84 -2.23 -6.52; Rh 8.10 -3.12 -4.42; N 4.26 2.44 8.45; N -4.24 2.47 8.45; N -0.02 -4.91 8.45; Si 5.99 -5.47 5.55; N -0.06 -4.96 -8.62; N 4.32 2.42 -8.62; N -4.26 2.53 -8.62; N -6.95 1.42 6.98; N 2.25 1.03 9.88; N -0.24 -2.47 9.88; N -2.02 1.44 9.88; N -0.21 -2.48 -10.00; N 2.25 1.06 -10.00; N -2.05 1.42 -10.00; Si 5.54 -2.49 -8.53; Si 5.68 -2.46 8.44; Si 2.91 -2.29 -9.90; Si -3.44 -1.38 -9.90; Si 0.53 3.67 -9.90; Si 2.95 -2.27 9.91; Si 0.49 3.69 9.91; Si -3.44 -1.42 9.91; Si -4.97 4.07 8.43; Si 3.28 2.46 9.89; Si 0.49 -4.07 9.89; Si -3.77 1.61 9.89; N 6.46 -1.00 -8.48; Si -4.95 4.07 -8.60; Si 0.51 -4.08 -9.94; Si 3.28 2.49 -9.94; Si -3.79 1.60 -9.94; Si 8.45 -3.72 5.55; N 2.26 -3.90 -9.83; N -4.51 0.00 -9.83; N 2.25 3.91 -9.83; N 6.71 -1.03 8.47; N 4.25 -5.31 8.47; Si -7.76 5.27 5.51; N 2.24 -3.88 9.92; N 2.24 3.88 9.92; N -4.48 0.00 9.92; Rh 9.37 -5.36 2.02; N 4.35 -5.54 -8.48; N -8.81 5.27 4.11; Rh -9.38 5.43 -2.22; N -0.24 5.29 9.88; N 4.70 -2.44 9.88; N -4.46 -2.85 9.88; N 4.64 -2.50 -10.00; N -4.49 -2.77 -10.00; N -0.15 5.27 -10.00; Rh -8.09 4.64 -6.45; N 0.00 0.00 11.34; Rh 8.08 -4.80 -6.52; N -6.72 3.88 8.41; Si -0.72 -1.61 11.31; Si 1.75 0.18 11.31; Si -1.03 1.42 11.31; Si -7.43 2.27 8.43; N 6.72 -3.88 8.44; Si -7.44 2.25 -8.60; N 6.72 -3.88 -8.62; N -6.72 3.88 -8.70; Si 3.31 -5.31 -9.89; Si 2.95 5.52 -9.89; Si -6.26 -0.21 -9.89; N 2.46 -1.43 11.35; N -2.46 -1.42 11.35; N 0.00 2.84 11.36; Si 3.28 -5.30 9.92; Si 2.95 5.49 9.92; Si -6.23 -0.20 9.92; Si 6.01 -5.49 8.44; Rh 9.42 -5.44 -4.38; Si 6.10 -5.60 -8.53; N -4.46 4.91 9.87; N 9.16 -5.29 5.62; N -4.47 4.95 -10.01; N -6.96 1.41 9.87; N -6.92 1.40 -10.01; N 4.25 2.45 11.33; N -0.01 -4.91 11.33; N -4.25 2.46 11.33; N -8.73 5.31 6.98; Si 8.47 -3.69 8.44; Si 8.51 -3.55 -8.53; Si -7.76 5.30 8.43; Si -7.77 5.32 -8.60; Si 5.67 -2.47 11.32; Si -4.97 4.07 11.31; N 6.69 -1.04 11.36; N 4.27 -5.32 11.36; N 9.19 -5.30 8.47; N 9.34 -5.10 -8.48; Si -7.43 2.27 11.31; N -6.72 3.88 11.32; N 6.72 -3.88 11.35; Si 6.02 -5.49 11.32; N -8.74 5.32 9.87; N -8.77 5.29 -10.01; Si 8.46 -3.68 11.32; Si -7.76 5.30 11.31; N 9.19 -5.28 11.36"}, "notes_on_the_results": {"doubts": ["In PBEsol, at the interface, there's no value. Another form or spin state lies over 0.05 eV below r²SCAN's lowest there, in that method."]}, "run_times": ["relaxations with the learned potential PET-MAD, which propose the guest's sites, 3 runs (108 to 293 atoms): 104 to 1,244 s each on 16 vCPUs (AMD EPYC).", "r²SCAN relaxation, 4 runs (108 to 109 atoms): 135 to 565 s each on 8 vCPUs (AMD EPYC).", "r²SCAN single point, with a search for lower electronic states, in the DFT code, 12 runs (108 to 293 atoms): 35 to 326 s each on one H200.", "r²SCAN single point, with a search for lower electronic states, in the DFT code (108 atoms): 290 s on 16 vCPUs (AMD EPYC).", "PBEsol stresses of the perfect crystal, for its lattice, in the DFT code (1 atoms): 6 s on 16 vCPUs (AMD EPYC).", "PBEsol single point, with a search for lower electronic states, in the DFT code (108 atoms): 209 s on 16 vCPUs (Intel Xeon).", "PBEsol single point, with a search for lower electronic states, in the DFT code, 2 runs (108 to 294 atoms): 25 to 77 s each on one H100.", "RPBE stresses of the perfect crystal, for its lattice, in the DFT code (1 atoms): 5 s on 16 vCPUs (AMD EPYC).", "RPBE single point, with a search for lower electronic states, in the DFT code (108 atoms): 642 s on 16 vCPUs (Intel Xeon).", "RPBE single point, with a search for lower electronic states, in the DFT code, 5 runs (108 to 293 atoms): 24 to 97 s each on one H200.", "r²SCAN relaxation, 13 runs (293 atoms): 270 to 891 s each on 16 vCPUs (AMD EPYC, Intel Xeon).", "PBEsol single point, with a search for lower electronic states, in the DFT code, 4 runs (293 atoms): 40 to 79 s each on one H200.", "r²SCAN relaxation, 3 runs (293 to 294 atoms): 17 to 31 s each on one H200.", "r²SCAN relaxation, 2 runs (293 to 294 atoms): 26 to 50 s each on one H100.", "r²SCAN single point, with a search for lower electronic states, in the DFT code (294 atoms): 200 s on one H100.", "RPBE single point, with a search for lower electronic states, in the DFT code (294 atoms): 109 s on one H100."]}